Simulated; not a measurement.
{"formula": "Zr4Co2Al5", "space_group": "P2/m", "property": "Bader charges", "method": {"name": "r²SCAN, with Bader's analysis of the density", "program": "our DFT code", "known_error": "In our tests on over 100 crystals, our DFT code's and VASP's mean charges of an element differed by 0.01 e in the median, and by about 0.3 e at most, in perchlorates, where our DFT code's match a calculation with all the electrons."}, "notes": ["Sites are numbered by element in the order of the structure's list, and are given only where an element's atoms differ by 0.05 e or more.", "A Bader charge is not an oxidation state: in a salt it's usually smaller, and in an alloy it also counts how the atoms share the space.", "Our own script averages the atoms' charges, and gives any maximum of the density on a bond between two like atoms of a non-metal or metalloid to those atoms.", "Electrons between the atoms, as in an electride, count as an atom's unless the density has a maximum there.", "The remaining notes are on the crystal's structure and ground state.", "r²SCAN puts the magnetic metals Cr, Fe and Co too low in energy beside many of their compounds, so one that has been made can seem unstable, most of all where that element is among its competing phases.", "r²SCAN can give a metal moments that are too large, or that the real one lacks, and can choose the wrong order."], "structure": {"cell": {"a": 6.986, "b": 3.184, "c": 8.815, "beta": 94.35}, "sites": [["Zr", "2m", 0.2717, 0, 0.5552], ["Zr", "2m", 0.3316, 0, 0.1357], ["Co", "2n", 0.4295, 0.5, 0.3593], ["Al", "1b", 0, 0.5, 0], ["Al", "2n", 0.0512, 0.5, 0.3117], ["Al", "2n", 0.3157, 0.5, 0.8439]], "relaxed_in": "r²SCAN", "starting_structure": "a calculated one from the Alexandria database"}, "values": {"mean_charges_e": {"Zr": 1.25, "Co": -1.63, "Al": -0.35}, "charges_of_unlike_sites_e": {"Zr1": 1.31, "Zr2": 1.19, "Al1": -0.63, "Al2": -0.3, "Al3": -0.26}, "mean_basin_volumes_Å3": {"Zr": 15.5, "Co": 18.0, "Al": 19.5}}, "ground_state": {"method": "r²SCAN", "program": "our DFT code", "energy_above_hull_meV_per_atom": 126, "magnetic_order": "antiferromagnetic"}, "run_times": {"this_property": ["Our DFT code, r²SCAN single point with Bader charges (22 atoms, 240 k-points, spin-polarised): 4.0 min on 16 vCPUs (Intel Xeon)."]}}